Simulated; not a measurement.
{"formula": "AlSiO3", "space_group": "P-31m", "property": "point defect", "of": {"defect": "Si vacancy"}, "method": {"name": "HSE06 supercell at one k-point, with the atoms held where r²SCAN left them after a search in PBEsol, and corrected for its size", "program": "VASP 6.6.1, with our DFT code for the band gap and the permittivities, and pydefect 0.10.1 for the correction"}, "notes": ["Charges from +2 to −4 were calculated, in a supercell of 80 atoms whose images lie 9.9 Å apart. There, at one mean-value k-point, away from Γ, VASP relaxed 28 defect structures with PBEsol, and then, with r²SCAN, the best at each charge that the defect held. A relaxation stops, often at its first step in the second functional, once it is predicted to gain under 4 meV more in the first or 8 meV in the second, and that gain is counted. One that runs out of steps may have up to 50 meV left. The size correction (after Kumagai and Oba) uses a static permittivity of 6.7 to 6.8 by axis.", "VASP then ran HSE06 on six of the defect's structures and on the perfect cell, with the atoms held. Those are the states that were stable in r²SCAN or might become so, and the hybrid hasn't tested any other charge. The valence-band top is the perfect cell's highest level, moved by r²SCAN's step from its k-point to the true top, and the gap of 6.8 eV is HSE06's by our DFT code.", "Each charge's spin was chosen at a k-point that splits degenerate levels, and in PBEsol unless another came close there, so a higher one may be the true one. Only the nearest neighbours are listed, so longer bonds may be left out.", "The remaining notes are on the crystal's structure and ground state.", "The gap in r²SCAN is typically 20 to 30% too narrow, by our tests."], "caution": "Some of these results are doubtful; see the notes after them.", "structure": {"cell": {"a": 4.712, "c": 5.587}, "sites": [["Al", "2c", "1/3", "2/3", 0], ["Si", "2e", 0, 0, 0.292], ["O", "6k", 0.33, 0, 0.1871]], "relaxed_in": "r²SCAN", "starting_structure": "a calculated one from the Alexandria database"}, "values": {"host_band_gap_eV": 6.81, "stable_charges": null, "transition_levels": [{"charges": "+1/0", "above_valence_band_eV": null, "below_conduction_band_eV": null}, {"charges": "0/-1", "above_valence_band_eV": null, "below_conduction_band_eV": null}, {"charges": "-1/-2", "above_valence_band_eV": null, "below_conduction_band_eV": null}, {"charges": "-2/-3", "above_valence_band_eV": null, "below_conduction_band_eV": null}, {"charges": "-3/-4", "above_valence_band_eV": null, "below_conduction_band_eV": null}]}, "ground_state": {"method": "r²SCAN", "program": "our DFT code", "energy_above_hull_meV_per_atom": 82, "magnetic_order": "none"}, "notes_on_the_results": {"notes": ["The study in r²SCAN has these doubts. A separate search, for the crystal's doping limits, found this defect lower, with a formation energy at the valence-band top of 10.63 eV at a charge of −1, 13.57 eV at −2, 18.81 eV at −3 and 24.80 eV at −4. So which charges are stable isn't settled, nor is any level or energy that this undercuts. Two or more of the vacancy's holes can bond the anions around it in many ways, and the search began from few of those. In our tests on cations' vacancies a wider one lowered some states by over 1 eV, and changed the stable charges of 25 of 38, mostly by adding a positive one low in the gap. So at the charges that hold that many holes the energy may be too high, and a stable charge or a level may be missing or wrong. The hybrid ran only on its structures, so a level beside a charge of +1, 0, −1, −2, −3 and −4 isn't settled here either.", "As the Fermi level rises through the gap, the defect's charge seems to go from +1 to 0, then −1, then −2, then −3, then −4. (+1/0) isn't settled, and came out 1.49 eV above the valence-band top and 5.32 eV below the conduction-band bottom. (0/−1) isn't settled, and came out 2.43 eV above the valence-band top and 4.38 eV below the conduction-band bottom. (−1/−2) isn't settled, and came out 2.96 eV above the valence-band top and 3.86 eV below the conduction-band bottom. (−2/−3) isn't settled, and came out 3.82 eV above the valence-band top and 3.00 eV below the conduction-band bottom. (−3/−4) isn't settled, and came out 5.79 eV above the valence-band top and 1.02 eV below the conduction-band bottom.", "Counting from the valence-band top, the study from r²SCAN's energies, in the same gap, has (+1/0) at 1.22 eV; (0/−1) at 2.50 eV; (−1/−2) at 3.00 eV; (−2/−3) at 3.87 eV; (−3/−4) at 5.97 eV. Not all of that study's levels are settled.", "At a charge of 0, with two unpaired electrons and 92% of the atoms' spin on three O, one O atom nearby moves 1.8 Å, into the empty site, and then has 1 Si at 1.64 Å. At a charge of −1, with one unpaired electron and 84% of the atoms' spin on two O, one O atom nearby moves 1.6 Å, into the empty site, and then has 1 Si at 1.60 Å. At a charge of +1, with one unpaired electron and 78% of the atoms' spin on one O, one O atom nearby moves 2.0 Å, into the empty site, and then has 1 O at 1.49 Å and 1 Si at 1.77 Å. At a charge of −2, its 3 nearest O (at first 1.66 Å away) move about 0.2 Å outwards. At a charge of −3, with one unpaired electron and 61% of the atoms' spin on one Si, its 3 nearest O (at first 1.66 Å away) move about 0.25 Å outwards.", "At a charge of −1, HSE06 leaves a force of 0.8 eV/Å, net of any in the perfect cell, on an atom, so that state might gain up to some tenths of an eV by relaxing.", "HSE06 often makes so wide a gap too narrow, by a few tenths of an eV or, in the widest, by over 2 eV, so levels may lie further from one edge or both than is given, and one just inside the true gap may be missed."], "on_the_method": {"known_error": "This sort of defect wasn't checked systematically, but donors' levels deeper than 0.1 eV were 0.3 eV from measured ones on average, and anion vacancies' 0.5 eV."}}, "run_times": {"this_property": ["Our DFT code, r²SCAN single point (10 atoms, 100 k-points): 5 s on 4 vCPUs (AMD EPYC).", "Our DFT code, HSE06 single point with band energies (10 atoms, 4×4×4 k-mesh, bands at 5 k-points): 12 s on 16 vCPUs (AMD EPYC).", "Our DFT code, r²SCAN single point with band energies (10 atoms, 6×6×6 k-mesh, bands at 4 k-points): 6 s on 4 vCPUs (AMD EPYC).", "Our DFT code, r²SCAN DFPT Γ-point phonons, permittivity and Born charges with their ground state (10 atoms, 100 k-points, further k-points of its own for the field's response): 13 s on 16 vCPUs (AMD EPYC).", "pydefect, finite-size charge corrections, 34 runs: 2 to 4 s each on 4 vCPUs (AMD EPYC), summing to 83 s.", "Its runs, timed or not, include those on the perfect crystal, and the semilocal search for the defect's structures."]}}